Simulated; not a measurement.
{"formula": "RbNbV2O8", "space_group": "Pnma", "property": "Bader charges", "method": {"name": "r²SCAN, with Bader's analysis of the density", "program": "our DFT code", "known_error": "In our tests on over 100 crystals, our DFT code's and VASP's mean charges of an element differed by 0.01 e in the median, and by about 0.3 e at most, in perchlorates, where our DFT code's match a calculation with all the electrons."}, "notes": ["Sites are numbered by element in the order of the structure's list, and are given only where an element's atoms differ by 0.05 e or more.", "A Bader charge is not an oxidation state: in a salt it's usually smaller, and in an alloy it also counts how the atoms share the space.", "Our own script averages the atoms' charges, and gives any maximum of the density on a bond between two like atoms of a non-metal or metalloid to those atoms.", "The remaining notes are on the crystal's structure and ground state.", "In a chromate or an alkali metal's vanadate, the gap in r²SCAN can be too wide, as four were by 15 to 23% in our tests."], "structure": {"cell": {"a": 14.878, "b": 5.598, "c": 9.094}, "sites": [["Rb", "4c", 0.1112, 0.25, 0.0565], ["Nb", "4c", 0.1605, 0.25, 0.5028], ["V", "4c", 0.3369, 0.25, 0.2476], ["V", "4c", 0.4388, 0.25, 0.8164], ["O", "4c", 0.0385, 0.25, 0.5858], ["O", "4c", 0.2828, 0.25, 0.4195], ["O", "4c", 0.4437, 0.25, 0.2733], ["O", "4c", 0.4577, 0.25, 0.6411], ["O", "8d", 0.1246, 0.0032, 0.3602], ["O", "8d", 0.1953, 0.0014, 0.6475]], "relaxed_in": "r²SCAN", "starting_structure": "a calculated one from the Materials Project"}, "values": {"mean_charges_e": {"Rb": 0.91, "Nb": 2.96, "V": 2.28, "O": -1.05}, "charges_of_unlike_sites_e": {"O1": -1.08, "O2": -1.12, "O3": -0.87, "O4": -0.91, "O5": -1.11, "O6": -1.11}, "mean_basin_volumes_Å3": {"Rb": 27.2, "Nb": 8.9, "V": 7.7, "O": 17.0}}, "ground_state": {"method": "r²SCAN", "program": "our DFT code", "energy_above_hull_meV_per_atom": 0, "magnetic_order": "none"}, "run_times": {"this_property": ["Our DFT code, r²SCAN single point with Bader charges (48 atoms, 60 k-points): 40 s on 16 vCPUs (AMD EPYC)."]}}